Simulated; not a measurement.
{"formula": "CaB12H12", "space_group": "C2/c", "property": "Bader charges", "method": {"name": "r²SCAN, with Bader's analysis of the density", "program": "our DFT code", "known_error": "In our tests on over 100 crystals, our DFT code's and VASP's mean charges of an element differed by 0.01 e in the median, and by about 0.3 e at most, in perchlorates, where our DFT code's match a calculation with all the electrons."}, "notes": ["Sites are numbered by element in the order of the structure's list, and are given only where an element's atoms differ by 0.05 e or more.", "A Bader charge is not an oxidation state: in a salt it's usually smaller, and in an alloy it also counts how the atoms share the space.", "Our own script averages the atoms' charges, and gives any maximum of the density on a bond between two like atoms of a non-metal or metalloid to those atoms.", "The remaining notes are on the crystal's structure and ground state.", "The gap in r²SCAN is typically 20 to 30% too narrow, by our tests."], "structure": {"cell": {"a": 6.923, "b": 12.484, "c": 10.692, "beta": 90.61}, "sites": [["Ca", "4e", 0, 0.1703, 0.25], ["B", "8f", 0.0371, 0.163, 0.9066], ["B", "8f", 0.083, 0.0486, 0.8133], ["B", "8f", 0.0837, 0.2783, 0.8137], ["B", "8f", 0.1558, 0.2337, 0.6639], ["B", "8f", 0.1586, 0.0917, 0.6622], ["B", "8f", 0.2306, 0.163, 0.7995], ["H", "8f", 0.0679, 0.1628, 0.0167], ["H", "8f", 0.1055, 0.3378, 0.1625], ["H", "8f", 0.1448, 0.3599, 0.8573], ["H", "8f", 0.1481, 0.0309, 0.3612], ["H", "8f", 0.2297, 0.4575, 0.3987], ["H", "8f", 0.2347, 0.2155, 0.3988]], "relaxed_in": "r²SCAN", "starting_structure": "a calculated one from the Materials Project"}, "values": {"mean_charges_e": {"Ca": 1.62, "B": 0.5, "H": -0.64}, "charges_of_unlike_sites_e": {"B1": 0.56, "B2": 0.43, "B3": 0.53, "B4": 0.43, "B5": 0.62, "B6": 0.45}, "mean_basin_volumes_Å3": {"Ca": 13.4, "B": 6.6, "H": 10.4}}, "ground_state": {"method": "r²SCAN", "program": "our DFT code", "energy_above_hull_meV_per_atom": 0, "magnetic_order": "none"}, "notes_on_the_results": {"notes": ["The basins leave out 6% of the cell, where the density is under 0.001 electrons per bohr³."]}, "run_times": {"this_property": ["Our DFT code, r²SCAN single point with Bader charges (50 atoms, 81 k-points): 23 s on 16 vCPUs (AMD EPYC)."]}}